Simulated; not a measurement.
{"formula": "KYHP3O10", "space_group": "P-1", "property": "relaxed structure and formation energy", "method": {"name": "r²SCAN", "program": "dft", "known_error": "On oxides and halides in our tests, it missed measured formation enthalpies by 0.07 eV per atom and volumes by 1% on average. Its competing phases and elements may have used any of our builds. Put on one zero, their energies agreed within 0.13 meV per atom in nine of ten, but about one magnetic run in fifty ended in another state."}, "notes": ["A learned potential took the relaxation's first steps, and DFT finished it. No distortion of lower symmetry was looked for, except any that an order of spins or orbitals brings, so the crystal may be unstable against one.", "The hull is built from a list of measured and predicted phases of these elements, in the same method. Most of those were relaxed by a learned potential and then loosely by DFT, which in a few left the potential's cell as it was.", "In our tests the cohesive energies of 22 transition metals missed by 0.4 eV per atom on average, and a compound carries its elements' errors in proportion.", "A label such as P1 counts that element's sites, in the structure's order.", "Our list of phases has no other structure of this formula, so none was compared.", "The gap in r²SCAN is typically 20 to 30% too narrow, by our tests."], "structure": {"cell": {"a": 6.868, "b": 7.643, "c": 8.529, "alpha": 73.44, "beta": 73.69, "gamma": 82.37}, "sites": [["K", "2i", 0.2047, 0.2155, 0.0402], ["Y", "2i", 0.2244, 0.1279, 0.5112], ["H", "2i", 0.3152, 0.7031, 0.0763], ["P", "2i", 0.1471, 0.536, 0.6357], ["P", "2i", 0.3306, 0.7302, 0.8111], ["P", "2i", 0.3317, 0.8104, 0.3411], ["O", "2i", 0.0441, 0.3462, 0.3405], ["O", "2i", 0.1338, 0.9303, 0.3734], ["O", "2i", 0.1352, 0.334, 0.6718], ["O", "2i", 0.1942, 0.8939, 0.7557], ["O", "2i", 0.2581, 0.6456, 0.0061], ["O", "2i", 0.2825, 0.5609, 0.7514], ["O", "2i", 0.282, 0.6013, 0.4463], ["O", "2i", 0.4175, 0.8066, 0.1606], ["O", "2i", 0.4451, 0.2471, 0.2476], ["O", "2i", 0.469, 0.87, 0.4266]], "relaxed_in": "r²SCAN", "before_relaxation": {"source": "a calculated one from the Materials Cloud three-dimensional crystals database, as copied in the data set Massive Atomic Diversity", "space_group": "P-1", "cell": {"a": 6.853, "b": 7.65, "c": 8.518, "alpha": 73.87, "beta": 73.58, "gamma": 82.43}, "sites": [["K", "2i", 0.203, 0.2202, 0.0425], ["Y", "2i", 0.2242, 0.1273, 0.5109], ["H", "2i", 0.3202, 0.7144, 0.0777], ["P", "2i", 0.1468, 0.5362, 0.6353], ["P", "2i", 0.3296, 0.7342, 0.8107], ["P", "2i", 0.3326, 0.8102, 0.3414], ["O", "2i", 0.0464, 0.3449, 0.3413], ["O", "2i", 0.1326, 0.9304, 0.3741], ["O", "2i", 0.1356, 0.3331, 0.6705], ["O", "2i", 0.1913, 0.8968, 0.7521], ["O", "2i", 0.2568, 0.6551, 0.0067], ["O", "2i", 0.2815, 0.5604, 0.7537], ["O", "2i", 0.2848, 0.6004, 0.4448], ["O", "2i", 0.4201, 0.8059, 0.1586], ["O", "2i", 0.4433, 0.2434, 0.2497], ["O", "2i", 0.4714, 0.8719, 0.4263]]}}, "values": {"formation_energy_eV_per_atom": -2.618, "energy_above_hull_meV_per_atom": 0, "cohesive_energy_eV_per_atom": 5.49, "band_gap_eV": 6.36, "gap_is_direct": false, "least_direct_gap_eV": 6.43, "density_g_per_cm3": 3.08, "volume_Å3_per_atom": 12.85, "magnetic_order": "none", "dimensions_of_bonding": 3, "is_polar": false, "nearest_neighbours_Å": {"H–O": 1.02, "P–O": 1.49, "Y–O": 2.29, "K–O": 2.69}, "neighbours": {"K": "10 O at 2.69 to 3.31 Å [2 more O at 3.76 to 3.86 Å]", "Y": "8 O at 2.29 to 2.54 Å", "H": "1 O at 1.02 Å, facing 1 O at 1.55 Å (O–H···O 172°)", "P1, P2 and P3": "4 O at 1.49 to 1.62 Å", "O1, O3 and O4": "1 P at 1.49 to 1.51 Å, 1 Y at 2.29 to 2.35 Å and 1 K at 2.89 to 3.17 Å", "O2": "1 P at 1.54 Å, 2 Y at 2.39 and 2.43 Å and 1 K at 3.01 Å", "O5": "1 H at 1.02 Å, 1 P at 1.56 Å and 2 K at 3.28 and 3.31 Å", "O6": "2 P at 1.60 and 1.62 Å (135° apart) and 1 K at 3.04 Å", "O7": "2 P at 1.59 and 1.62 Å (126° apart)", "O8": "1 P at 1.49 Å and 2 K at 2.69 and 3.28 Å", "O9": "1 P at 1.50 Å, 1 Y at 2.34 Å and 1 K at 2.81 Å", "O10": "1 P at 1.52 Å and 2 Y at 2.31 and 2.54 Å"}, "shortest_distances_of_other_pairs_Å": {"K–P": 3.55, "K–Y": 3.92, "Y–Y": 3.94}, "lowest_mixture_of_other_formulas": [{"formula": "KYP4O12", "space_group": "C2/c", "share_of_atoms": 0.562, "formation_energy_eV_per_atom": -2.662, "structure_is_from": "the Materials Project"}, {"formula": "KH2PO4", "space_group": "Fdd2", "share_of_atoms": 0.25, "formation_energy_eV_per_atom": -1.964, "structure_is_from": "the Materials Project"}, {"formula": "YPO4", "space_group": "I4_1/amd", "share_of_atoms": 0.188, "formation_energy_eV_per_atom": -3.301, "structure_is_from": "the Materials Project"}], "energy_above_that_mixture_meV_per_atom": -11}, "notes_on_the_results": {"notes": ["Through its 8 O, Y shares edges with 2 Y and 1 P, and corners with 6 P. Through its 4 O, P1 shares corners with 2 Y and 2 P (P–O–P 126 to 135°). Through its 4 O, P2 shares corners with 2 Y and 1 P (P–O–P 135°). Through its 4 O, P3 shares an edge with 1 Y, and corners with 2 Y and 1 P (P–O–P 126°). That count leaves out K.", "The formation energy is relative to bcc K, hcp Y (ferromagnetic in r²SCAN, unlike the real metal; the moments lower that metal by about 40 meV per Y atom), H₂ molecules, black P (measured enthalpies usually start from red P or else from white P, which lies higher) and O₂ molecules.", "No moments survive from a start with parallel spins.", "The band gap is indirect, from the zone-boundary point k = (0, 0, 0.5) to Γ. The least direct gap lies at Γ. Here k is in the reciprocal axes of the conventional cell."]}, "run_times": {"relaxation_and_ground_state": ["The learned potential PET-MAD, first guess at the structure, which DFT may not use (32 atoms): 21 s on 4 vCPUs (Intel Xeon).", "r²SCAN single point, 2 runs (32 atoms): 12 s (24 k-points, spin-polarised) and 17 s (100 k-points) on 16 vCPUs (AMD EPYC).", "r²SCAN relaxation (32 atoms, 24 k-points, 6 steps): 17 s on 16 vCPUs (AMD EPYC).", "r²SCAN single point with band energies, 2 runs (32 atoms, 24 k-points): 8 s (bands at 14 k-points) and 20 s (bands at 104 k-points) on 16 vCPUs (AMD EPYC).", "Together these used 21 vCPU-minutes."]}}